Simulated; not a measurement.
{"material": "amorphous SiO₂/largely crystalline HfO₂ with an oxide layer of 75% Ta and 25% B", "family": "dipole layers between amorphous silica and largely crystalline hafnia", "design": {"dopant": "Ta", "codopant": "B", "share": 25}, "added_cations_1e14_per_cm2": {"B": 1.81, "Ta": 5.44}, "method": "Learned potentials made this structure. NEP89 quenched the two films, and PET-MAD relaxed them, and then, with every mass set to 25 u, melted the middle of the stack at 5000 K, held it at 3200 K for 4.5 ps, cooled it to 1400 K in 9 ps and then to 100 K, and relaxed it. r²SCAN at 500 eV (PAW, Γ point, dipole correction) then relaxed it for up to 12 steps, towards 0.12 eV/Å. Atoms tagged 0 stayed where the potentials put them, and those tagged 2 moved as one body. The undoped stacks' and crystalline oxides' values were calculated beforehand in the DFT code, with the same PAW files. A threshold shift is the vacuum step of a blank, which is the same stack with a layer of HfO₂, less this stack's.", "check_against_measurements": "This method missed its check: for six elements, differences between mean shifts were 0.32 V off, where 0.25 was allowed and predicting no change gives 0.44. That supports a large change's direction, and not its size. The other quantities are unchecked.", "limits": "There is no silicon channel, gate metal or fixed charge, and the layer was put at the interface by hand. The potentials have no explicit long-range electrostatics. PET-MAD's energies favour large dipoles more than r²SCAN's do, so it probably exaggerates differences between layers. The slab's free faces can set its gap. The melt's height is fixed by an assumed volume for each oxide, which the added thickness mostly repeats.", "note": "This is one small glass. Its step scatters from glass to glass by 0.6 to 1.2 V, depending on the layer, so only the mean of many is a prediction. A state's shares are as the DFT code divides it among the atoms, and another division would give other shares.", "zero_of_the_shifts": "The blank only adds HfO₂ to HfO₂, which should shift nothing, yet its vacuum step lies 0.26 ± 0.05 V from that of the stack with no layer, for an unknown cause. So the zero of these shifts is unsure by about that much, and those from the blank were mostly more negative than the measured ones. This layer's mean shift is negative from the blank and positive from the stack with no layer, so the calculation doesn't show which way it moves a threshold.", "threshold_shift_of_all_cells_V": {"mean": -0.189, "standard_error": 0.071, "cells": 127, "mean_from_the_stack_with_no_layer": 0.075}, "r2SCAN": {"vacuum_step_hafnia_less_silica_eV": -0.77, "slab_gap_eV": 3.857, "highest_filled_state_shares": {"Si": 0.0, "O": 0.95, "Hf": 0.04, "Ta": 0.0, "B": 0.0}, "lowest_empty_state_shares": {"Si": 0.0, "O": 0.33, "Hf": 0.1, "Ta": 0.56, "B": 0.0}, "threshold_shift_V": -0.634, "largest_force_left_eV_per_angstrom": 0.107, "dopants": {"B": {"effective_coordination_number": 2.98, "oxygen_bond_angstrom": 1.369, "share_of_its_oxygens_on_Si": 0.17, "share_of_its_oxygens_on_Hf": 0.33}, "Ta": {"effective_coordination_number": 4.36, "oxygen_bond_angstrom": 1.919, "share_of_its_oxygens_on_Si": 0.04, "share_of_its_oxygens_on_Hf": 0.62}}, "Si_O_Si_bridges": 47, "oxygens_on_one_Si": 2, "O_O_bonds": 0}, "structure_from_the_learned_potentials": {"cell_angstrom": [10.5, 10.5, 29.0], "elements": "Si O Si O O Si Si O Si O O O O Si O Si O O O O Si O Si O O Si Si Si O O O O Si O O Si O O O Si O O O Si O Si O O O O O O O Si Si O O O O O O O Si Si Si O Si O O Si O O O Hf O O O Hf Hf O Hf O O O O O O O O O O Hf O O O Hf O O O Hf O O O O O Hf O O O Hf O Hf O Hf Hf O Hf O O O O O Hf Hf O Hf Hf O O O Hf O Hf Hf O O Hf O O O Hf O Hf Hf O Ta B O Ta O Ta O O O O B O O O Ta O O O O O O Ta O Ta O", "tags": "00001100011011111111101000011110101011010100110101001100111000000000110012211121221212212221111111212211222122122122121112221111221221122122211111111111111111111111111111", "positions_angstrom": [[4.75, 7.036, 8.47], [2.42, 5.132, 5.724], [0.911, 1.338, 5.988], [9.968, 1.146, 5.22], [8.429, 0.568, 11.801], [7.377, 5.665, 9.121], [4.015, 5.354, 6.101], [6.361, 6.863, 8.68], [9.177, 10.267, 5.652], [10.285, 8.154, 9.734], [5.812, 0.567, 11.767], [8.077, 5.046, 7.822], [2.128, 3.767, 12.361], [4.326, 0.559, 11.117], [6.44, 4.603, 9.907], [0.181, 8.216, 11.327], [3.089, 4.719, 10.126], [9.675, 7.196, 12.129], [4.576, 0.983, 9.509], [2.206, 8.759, 9.105], [1.746, 4.699, 9.21], [4.184, 5.686, 7.71], [2.977, 8.337, 10.47], [8.884, 2.545, 7.934], [4.571, 6.675, 5.313], [6.017, 2.934, 6.076], [1.333, 4.062, 6.317], [7.133, 1.274, 11.174], [3.459, 0.761, 15.204], [3.586, 5.996, 12.488], [3.715, 9.57, 11.158], [9.097, 10.41, 7.292], [0.584, 3.548, 11.687], [2.568, 8.235, 5.332], [4.373, 3.181, 14.423], [8.727, 3.839, 6.961], [0.137, 9.771, 11.801], [7.107, 1.154, 9.538], [7.56, 3.459, 5.872], [8.922, 5.79, 11.713], [10.188, 4.301, 6.324], [7.227, 2.811, 11.663], [1.618, 2.688, 5.482], [0.97, 7.788, 8.685], [1.298, 6.21, 8.866], [9.966, 0.661, 11.321], [4.386, 8.223, 7.409], [3.382, 1.376, 12.213], [6.209, 0.022, 7.328], [9.937, 0.791, 9.717], [0.701, 8.116, 7.15], [10.209, 9.089, 5.132], [0.682, 3.861, 10.106], [3.441, 4.615, 11.694], [6.171, 10.5, 5.698], [0.667, 1.459, 7.588], [8.621, 5.99, 10.12], [4.917, 3.959, 11.87], [4.107, 7.288, 9.937], [5.818, 1.536, 5.237], [7.659, 10.104, 5.122], [1.819, 3.884, 7.839], [4.148, 8.184, 5.786], [5.887, 1.155, 8.438], [1.2, 8.951, 5.846], [4.926, 4.071, 5.684], [9.696, 1.158, 8.178], [5.078, 9.391, 5.197], [9.954, 4.6, 12.187], [6.477, 4.223, 11.482], [1.77, 10.483, 5.858], [5.759, 2.565, 7.647], [1.584, 4.044, 20.163], [4.294, 2.439, 23.453], [0.294, 9.443, 21.865], [9.809, 7.319, 15.48], [1.362, 2.571, 14.983], [5.486, 9.58, 19.69], [6.96, 7.689, 22.35], [9.594, 0.631, 19.642], [4.296, 5.938, 23.452], [3.151, 0.69, 23.875], [6.846, 2.417, 18.067], [5.593, 7.687, 23.823], [9.628, 4.532, 20.019], [0.296, 5.941, 21.865], [5.544, 9.442, 21.867], [6.86, 4.124, 20.35], [0.341, 4.189, 23.82], [8.07, 2.439, 22.062], [8.072, 5.939, 22.06], [0.63, 5.831, 19.332], [6.737, 7.436, 20.168], [6.507, 10.268, 17.873], [4.342, 4.064, 19.534], [4.992, 6.086, 19.661], [4.32, 0.729, 20.113], [1.492, 0.961, 20.329], [8.4, 4.189, 23.873], [8.043, 5.773, 19.743], [5.541, 2.44, 21.866], [3.152, 7.69, 23.874], [9.094, 9.25, 17.917], [9.472, 7.315, 19.576], [0.291, 2.438, 21.862], [9.546, 2.438, 23.45], [3.15, 4.19, 23.878], [4.001, 9.759, 18.08], [5.592, 4.188, 23.822], [9.548, 9.438, 23.453], [6.845, 0.68, 20.214], [9.545, 5.938, 23.45], [0.344, 0.69, 23.822], [7.602, 4.067, 17.118], [1.709, 4.189, 22.349], [2.822, 9.44, 22.063], [2.715, 0.721, 18.823], [5.544, 5.939, 21.865], [4.091, 2.038, 17.911], [6.556, 5.373, 18.343], [9.643, 1.126, 16.472], [8.402, 0.691, 23.877], [4.296, 9.439, 23.452], [6.959, 0.689, 22.352], [4.948, 7.253, 17.924], [0.105, 2.621, 19.786], [2.814, 7.974, 18.449], [1.304, 9.135, 14.905], [2.819, 2.44, 22.064], [2.823, 5.938, 22.063], [5.59, 2.42, 19.711], [5.592, 0.691, 23.824], [1.708, 0.688, 22.348], [10.442, 9.183, 19.662], [2.176, 6.38, 14.312], [8.071, 9.44, 22.069], [1.711, 7.689, 22.349], [0.759, 7.291, 17.6], [8.402, 7.686, 23.876], [0.343, 7.69, 23.821], [6.958, 4.189, 22.349], [1.484, 2.203, 18.044], [5.071, 0.493, 16.58], [8.348, 0.811, 18.094], [2.836, 5.913, 18.873], [5.2, 7.524, 16.073], [3.437, 6.319, 13.812], [5.286, 9.261, 15.564], [8.951, 7.497, 17.081], [9.207, 3.821, 15.798], [2.854, 3.951, 18.12], [1.492, 9.63, 18.451], [6.004, 1.812, 15.466], [0.213, 1.983, 11.958], [4.14, 7.979, 20.072], [5.578, 3.082, 15.182], [4.582, 6.604, 14.53], [7.424, 5.335, 12.266], [8.904, 5.691, 17.76], [2.961, 2.025, 14.033], [3.556, 4.501, 16.64], [1.768, 7.763, 11.429], [9.279, 2.8, 18.189], [6.273, 4.148, 15.628], [7.186, 7.422, 16.382], [3.113, 7.72, 16.426], [1.328, 7.545, 15.584], [0.94, 4.488, 17.648], [0.049, 2.763, 16.466], [1.424, 7.696, 20.165]]}, "structure_after_r2SCAN": {"cell_angstrom": [10.5, 10.5, 29.0], "elements": "Si O Si O O Si Si O Si O O O O Si O Si O O O O Si O Si O O Si Si Si O O O O Si O O Si O O O Si O O O Si O Si O O O O O O O Si Si O O O O O O O Si Si Si O Si O O Si O O O Hf O O O Hf Hf O Hf O O O O O O O O O O Hf O O O Hf O O O Hf O O O O O Hf O O O Hf O Hf O Hf Hf O Hf O O O O O Hf Hf O Hf Hf O O O Hf O Hf Hf O O Hf O O O Hf O Hf Hf O Ta B O Ta O Ta O O O O B O O O Ta O O O O O O Ta O Ta O", "tags": "00001100011011111111101000011110101011010100110101001100111000000000110012211121221212212221111111212211222122122122121112221111221221122122211111111111111111111111111111", "positions_angstrom": [[4.75, 7.036, 8.47], [2.42, 5.132, 5.724], [0.911, 1.338, 5.988], [9.968, 1.146, 5.22], [8.385, 0.557, 11.797], [7.382, 5.672, 9.115], [4.015, 5.354, 6.101], [6.361, 6.863, 8.68], [9.177, 10.267, 5.652], [10.278, 8.16, 9.719], [5.756, 0.635, 11.753], [8.077, 5.046, 7.822], [2.095, 3.745, 12.277], [4.296, 0.55, 11.052], [6.455, 4.601, 9.895], [0.163, 8.24, 11.311], [3.106, 4.605, 10.043], [9.659, 7.226, 12.114], [4.56, 0.945, 9.452], [2.2, 8.772, 9.098], [1.733, 4.695, 9.198], [4.184, 5.686, 7.71], [2.973, 8.334, 10.456], [8.884, 2.545, 7.934], [4.571, 6.675, 5.313], [6.017, 2.934, 6.076], [1.333, 4.062, 6.317], [7.103, 1.298, 11.179], [3.276, 0.821, 15.06], [3.506, 5.974, 12.293], [3.764, 9.533, 11.136], [9.097, 10.41, 7.292], [0.536, 3.568, 11.65], [2.568, 8.235, 5.332], [4.134, 3.237, 14.197], [8.727, 3.839, 6.961], [0.112, 9.792, 11.78], [7.091, 1.174, 9.545], [7.56, 3.459, 5.872], [8.906, 5.819, 11.709], [10.188, 4.301, 6.324], [7.256, 2.832, 11.658], [1.618, 2.688, 5.482], [0.97, 7.788, 8.685], [1.323, 6.22, 8.874], [9.917, 0.669, 11.315], [4.386, 8.223, 7.409], [3.272, 1.376, 12.034], [6.209, 0.022, 7.328], [9.91, 0.794, 9.714], [0.701, 8.116, 7.15], [10.209, 9.089, 5.132], [0.622, 3.906, 10.076], [3.441, 4.546, 11.609], [6.171, 10.5, 5.698], [0.667, 1.459, 7.588], [8.62, 6.008, 10.115], [4.929, 3.94, 11.822], [4.08, 7.265, 9.919], [5.818, 1.536, 5.237], [7.659, 10.104, 5.122], [1.819, 3.884, 7.839], [4.148, 8.184, 5.786], [5.887, 1.155, 8.438], [1.2, 8.951, 5.846], [4.926, 4.071, 5.684], [9.696, 1.158, 8.178], [5.078, 9.391, 5.197], [9.938, 4.63, 12.183], [6.489, 4.233, 11.468], [1.77, 10.483, 5.858], [5.759, 2.565, 7.647], [1.484, 4.104, 19.807], [4.2, 2.502, 23.087], [0.2, 9.506, 21.499], [9.708, 7.402, 15.158], [1.176, 2.627, 14.735], [5.37, 9.628, 19.331], [6.866, 7.752, 21.985], [9.51, 0.7, 19.321], [4.203, 6.0, 23.086], [3.057, 0.752, 23.509], [6.66, 2.436, 17.642], [5.499, 7.75, 23.457], [9.526, 4.618, 19.664], [0.202, 6.004, 21.499], [5.451, 9.504, 21.501], [6.777, 4.153, 19.973], [0.247, 4.252, 23.454], [7.976, 2.502, 21.696], [7.979, 6.002, 21.694], [0.532, 5.898, 19.009], [6.633, 7.497, 19.809], [6.403, 10.284, 17.541], [4.211, 4.134, 19.211], [4.848, 6.155, 19.33], [4.223, 0.802, 19.739], [1.407, 1.034, 19.969], [8.307, 4.252, 23.507], [7.916, 5.831, 19.372], [5.448, 2.503, 21.5], [3.058, 7.753, 23.508], [8.981, 9.327, 17.609], [9.36, 7.364, 19.183], [0.197, 2.501, 21.496], [9.452, 2.501, 23.084], [3.056, 4.253, 23.512], [3.894, 9.842, 17.736], [5.498, 4.251, 23.456], [9.455, 9.501, 23.087], [6.762, 0.764, 19.829], [9.451, 6.001, 23.084], [0.25, 0.753, 23.456], [7.415, 4.126, 16.75], [1.615, 4.252, 21.983], [2.728, 9.503, 21.697], [2.596, 0.799, 18.458], [5.451, 6.002, 21.499], [3.949, 2.155, 17.577], [6.386, 5.417, 17.993], [9.468, 1.187, 16.172], [8.309, 0.754, 23.511], [4.202, 9.502, 23.086], [6.865, 0.752, 21.986], [4.848, 7.373, 17.622], [-0.015, 2.691, 19.442], [2.703, 8.056, 18.119], [1.206, 9.221, 14.544], [2.726, 2.503, 21.698], [2.729, 6.001, 21.697], [5.47, 2.499, 19.356], [5.498, 0.754, 23.458], [1.615, 0.751, 21.982], [10.337, 9.255, 19.313], [2.074, 6.43, 14.07], [7.977, 9.502, 21.703], [1.617, 7.752, 21.983], [0.653, 7.362, 17.264], [8.308, 7.749, 23.511], [0.249, 7.753, 23.455], [6.864, 4.252, 21.983], [1.33, 2.267, 17.694], [5.004, 0.588, 16.276], [8.208, 0.859, 17.816], [2.73, 5.99, 18.553], [5.103, 7.642, 15.775], [3.341, 6.357, 13.594], [5.178, 9.371, 15.231], [8.856, 7.566, 16.767], [9.029, 3.885, 15.475], [2.733, 4.012, 17.785], [1.377, 9.703, 18.107], [5.854, 1.869, 15.051], [0.162, 2.006, 11.923], [4.012, 8.057, 19.75], [5.394, 3.136, 14.843], [4.49, 6.677, 14.273], [7.407, 5.366, 12.254], [8.72, 5.754, 17.393], [2.768, 2.03, 13.835], [3.421, 4.634, 16.329], [1.748, 7.797, 11.414], [9.099, 2.867, 17.898], [6.097, 4.209, 15.264], [7.083, 7.529, 16.072], [3.007, 7.838, 16.099], [1.217, 7.65, 15.268], [0.794, 4.556, 17.327], [-0.144, 2.83, 16.183], [1.306, 7.772, 19.814]]}, "run_times": ["melt and quench of 2 cells with the learned potential PET-MAD, 64 runs (170 atoms): 2,229 to 7,857 s each on 4 vCPUs (AMD EPYC, Intel Xeon).", "r²SCAN relaxation, 128 runs (170 atoms): 117 to 1,176 s each on 16 vCPUs (AMD EPYC, Intel Xeon).", "HSE06 single point, 4 runs (170 atoms): 427 to 1,407 s each on 16 vCPUs (AMD EPYC, Intel Xeon)."]}